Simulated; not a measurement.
{"property": "hyperfine couplings of a paramagnetic defect, as ESR and ENDOR would see them", "host": "3C-SiC", "formula": "SiC", "defect": "Cl on a site of C", "symbol": "Cl_C", "charge": 2, "spin_S": "1/2", "method": "Every coupling is calculated by DFT, and not measured, in the plane-wave PAW program VASP 6.6.1 (a patched build), with the tensors as in Szász, Hornos, Marsman and Gali (Phys. Rev. B 88, 075202). Each is under its method's name: the screened hybrid HSE06; DD-PBE0, an unscreened hybrid with a share of 1/ε∞ = 0.153 of exact exchange (with ε∞ from r²SCAN in our DFT code); the meta-GGA r²SCAN; or the GGA PBEsol. With less exact exchange a trapped carrier tends to spread further. The cell has 216 sites, on r²SCAN's lattice from our DFT code, with the Γ point alone, a cutoff of 400 eV and the PAW files C, Cl_GW and Si_GW. The starting structure and the spin came from an earlier search over sites, shapes and spins, in r²SCAN and HSE06 in our DFT code. HSE06 relaxed it at that spin, aiming at forces under 0.05 eV/Å. Each method was then made self-consistent at that one structure and spin, from HSE06's orbitals. The contact term includes VASP's perturbative term for the core's polarisation at C, which VASP finds with a GGA's potential in every method. It leaves out the frozen core's polarisation at Cl and Si. The calculation is scalar-relativistic, with no spin–orbit coupling, and so has no g shift and no orbital term. It has no vibrations either. Nuclear spins, moments and abundances are from EasySpin's table, after Stone (IAEA INDC(NDS)-0658 and 0650).", "lab_check": "For nuclei other than transition-metal guests' own, the method passed its check against 73 measured couplings of 45 centres: HSE06's median error in a coupling's size was 7%, with 65 within 30%. DD-PBE0's was 7%, r²SCAN's 10% and PBEsol's 19%. HSE06's median error in 16 measured quadrupole couplings' sizes was 8%, and 58 of 71 centres had the point group of their source's model. Signs weren't checked, and many of the measured values were read from abstracts or from others' tables. Another 8 measured centres have no finished calculation.", "known_error": "In tests in HSE06 on a few centres, the largest coupling of the atom with the most spin changed by up to 7% in a cell twice as large (5 centres, in SiC, AlN, Si₃N₄ and HfO₂), by up to 3% with a higher cutoff and finer grids (9 centres), and by under 1% when relaxed further (10). In the first two of those tests, weaker couplings changed by up to 11% and 6%. All of those were at the Γ point. For five more centres in smaller cells of InGaZnO₄, In₂O₃ and ZnO, three of them at a mean-value point, the higher cutoff and finer grids changed none by over 4%. In narrower gaps the spin reaches further, and the errors are larger: for Se⁺ in Si, in PBEsol, 512 sites on a mesh changed the nearest Si's coupling by about 20%, and a weaker one by over a factor of two. Each PAW file was tested on a few small radicals or free ions, against all-electron X2C in PySCF in the same functional, with the coupling's operator by our own code. Each isotope below has VASP's error in a for the worst test with s-like spin, and for the worst with pure p or d spin, whose a comes from polarisation alone, where there was such a test. Those errors are percentages of the all-electron HSE06 value, and a positive one lies on the side away from zero. With p or d spin, much of r²SCAN's and PBEsol's difference from HSE06 in a is this error in the core's treatment, so b and the atoms' spins compare the functionals more fairly. The field gradients weren't tested in that way. Quadrupole couplings of B, Zn, Ga, Ge and In may be somewhat off. Searching 61 defects again, with three times the random moves, found a lower state at 7 of their 183 stable charges (4%).", "definitions": "Couplings are for H = S·A·I, with the state's whole spin S, and include the sign of the isotope's magnetic moment. The isotropic part a is the contact term. The axial part b is half of the dipolar principal value of largest size, so an axial tensor has a + 2b along its axis and a − b across it. At g = 2, 28.0 MHz splits a line by 1 mT. Vzz is the electric field gradient's principal value of largest size, and η is |Vxx − Vyy|/|Vzz|. In the methods other than HSE06, b and Vzz are from the principal values whose axes lie nearest to HSE06's. An atom's spin is the net spin, in electrons, of all the space that is nearer to it than to any other atom, so a vacancy's is shared among its neighbours. The parts by angular momentum are those within its PAW sphere, which misses much of a diffuse orbital and can take in some of a neighbour's. Places are in Å from the defect's middle. They and the axes are in the Cartesian frame of the primitive cell below. A small v is a vacancy.", "notes": ["In HSE06 28% of the net spin lies on the half of the cell's atoms that are furthest from the defect and from its main spins, so the cell is too small for this state, and its couplings would be quite different in a real crystal.", "No mesh was run in this host to show the one k-point's error. In most centres in 4H-SiC a mesh moves some shell's coupling by over a tenth in PBEsol, so some here are probably as rough."], "structure_in_HSE06": {"in_words": "One Cl lies on a 4-fold site of C, with 4 Si at 2.30 to 2.31 Å.", "atoms_as_element_x_y_z_spin": ["Cl 0.00 0.00 0.00 0.01", "Si 1.33 1.33 -1.33 0.05", "Si -1.33 1.33 1.33 0.05", "Si -1.33 -1.33 -1.33 0.05", "Si 1.33 -1.33 1.33 0.05"]}, "spin_on_all_atoms_by_element": {"HSE06": {"C": 0.19, "Cl": 0.01, "Si": 0.8}, "DD-PBE0": {"C": 0.19, "Cl": 0.01, "Si": 0.8}, "r²SCAN": {"C": 0.19, "Cl": 0.01, "Si": 0.8}, "PBEsol": {"C": 0.23, "Cl": 0.01, "Si": 0.76}}, "isotopes": {"³⁵Cl": {"I": "3/2", "γ/2π_MHz/T": 4.177, "Q_barn": -0.0817, "natural_abundance_percent": 75.78, "tests_on_radicals": {"with s-like spin": {"all_electron_a_in_HSE06_MHz": 75.1, "VASP's_error_percent": {"HSE06": 2, "r²SCAN": -10, "PBEsol": 9}}, "with pure p spin": {"all_electron_a_in_HSE06_MHz": -17.0, "VASP's_error_percent": {"HSE06": -28, "r²SCAN": 82, "PBEsol": -97}}, "VASP's_error_in_b_in_HSE06_percent": 0}}, "²⁹Si": {"I": "1/2", "γ/2π_MHz/T": -8.465, "natural_abundance_percent": 4.6832, "tests_on_radicals": {"with s-like spin": {"all_electron_a_in_HSE06_MHz": -416, "VASP's_error_percent": {"HSE06": 1, "r²SCAN": -5, "PBEsol": 2}}, "with pure p spin": {"all_electron_a_in_HSE06_MHz": -145, "VASP's_error_percent": {"HSE06": 3, "r²SCAN": -15, "PBEsol": 8}}, "VASP's_error_in_b_in_HSE06_percent": -1}}, "¹³C": {"I": "1/2", "γ/2π_MHz/T": 10.708, "natural_abundance_percent": 1.07, "tests_on_radicals": {"with s-like spin": {"all_electron_a_in_HSE06_MHz": 288, "VASP's_error_percent": {"HSE06": 1, "r²SCAN": 9, "PBEsol": 5}}, "with pure p spin": {"all_electron_a_in_HSE06_MHz": 83.2, "VASP's_error_percent": {"HSE06": 5, "r²SCAN": 40, "PBEsol": 19}}, "VASP's_error_in_b_in_HSE06_percent": 3}}}, "about_the_shells": "No symmetry was imposed on the runs. The approximate point group has those of the crystal's operations that keep the nearby atoms within 0.07 Å (0.2 Å in a flexible network, if its bonds match), and the main spins and their couplings within 15%, in HSE06 or on a mesh if one was run. Spins and tensors are averaged over it, since the supercell and its k-point often have less symmetry than the defect. Where they split like nuclei by more than that, the group found is too low. A shell is the nuclei of one element that lie about as far from the defect's middle and whose principal values match within about 5% of the largest, by symmetry or by chance. Its values are their mean, and its place, neighbours and axis are those of one of them. Only the defect's own atoms, those with the most spin and the most strongly coupled are given, and none that lies nearly as close to the defect's image in the next cell. The values are for one frozen structure, whose spin can be gathered on fewer atoms than ESR finds. A real centre that hops or tunnels between like distortions shows their average, and one on another of the host's sites may differ.", "approximate_point_group": "Td", "shells": [{"nucleus": "³⁵Cl", "count": 1, "role": "the defect's own", "place_Å": "0.00 0.00 0.00", "from_the_nearest_atom_with_the_most_spin_Å": 2.3, "neighbours": "4 Si at 2.30 to 2.31 Å", "spin_on_each_atom": {"HSE06": 0.011, "DD-PBE0": 0.011, "r²SCAN": 0.011, "PBEsol": 0.011}, "spin_in_its_sphere_in_HSE06": {"s": 0.01, "p": -0.002}, "isotropic_a_MHz": {"DD-PBE0": 96.2, "r²SCAN": 95.2}, "axial_b_MHz": {"HSE06": 0.0, "DD-PBE0": 0.0, "r²SCAN": 0.0, "PBEsol": 0.0}, "quadrupole_coupling_eQVzz/h_MHz": {"HSE06": 0.0, "DD-PBE0": 0.0, "r²SCAN": 0.0, "PBEsol": 0.0}}, {"nucleus": "²⁹Si", "count": 4, "role": "the one with the most spin in HSE06", "place_Å": "-1.33 1.33 1.33", "neighbours": "3 C at 1.82 Å and 1 Cl at 2.31 Å", "spin_on_each_atom": {"HSE06": 0.051, "DD-PBE0": 0.051, "r²SCAN": 0.054, "PBEsol": 0.045}, "spin_in_its_sphere_in_HSE06": {"s": 0.002, "p": 0.021, "d": 0.002}, "isotropic_a_MHz": {"DD-PBE0": -12.9, "r²SCAN": -21.3}, "axial_b_MHz": {"HSE06": -6.92, "DD-PBE0": -6.92, "r²SCAN": -7.33, "PBEsol": -6.27}, "principal_values_in_HSE06_MHz": [-27.7, -6.93, -6.93], "axis_of_b_in_HSE06": "0.58 -0.58 -0.58"}, {"nucleus": "¹³C", "count": 6, "place_Å": "-4.36 0.00 0.00", "from_the_nearest_atom_with_the_most_spin_Å": 3.57, "neighbours": "4 Si at 1.87 to 1.89 Å", "spin_on_each_atom": {"HSE06": 0.003, "DD-PBE0": 0.003, "r²SCAN": 0.003, "PBEsol": 0.003}, "spin_in_its_sphere_in_HSE06": {"s": 0.002}, "isotropic_a_MHz": {"DD-PBE0": 18.2, "r²SCAN": 17.8}, "core's_part_of_a_in_HSE06_MHz": 0.59, "axial_b_MHz": {"HSE06": -0.04, "DD-PBE0": -0.04, "r²SCAN": -0.03, "PBEsol": -0.03}, "principal_values_in_HSE06_MHz": [18.4, 18.4]}, {"nucleus": "¹³C", "count": 12, "place_Å": "0.00 -4.37 4.37", "from_the_nearest_atom_with_the_most_spin_Å": 4.49, "neighbours": "4 Si at 1.86 to 1.89 Å", "spin_on_each_atom": {"HSE06": 0.003, "DD-PBE0": 0.003, "r²SCAN": 0.003, "PBEsol": 0.003}, "spin_in_its_sphere_in_HSE06": {"s": 0.002}, "isotropic_a_MHz": {"DD-PBE0": 16.2, "r²SCAN": 15.9}, "core's_part_of_a_in_HSE06_MHz": 0.45, "axial_b_MHz": {"HSE06": 0.04, "DD-PBE0": 0.05, "r²SCAN": 0.05, "PBEsol": 0.06}}, {"nucleus": "¹³C", "count": 4, "place_Å": "4.36 4.36 -4.36", "from_the_nearest_atom_with_the_most_spin_Å": 5.25, "neighbours": "4 Si at 1.88 to 1.89 Å", "spin_on_each_atom": {"HSE06": 0.002, "DD-PBE0": 0.002, "r²SCAN": 0.002, "PBEsol": 0.002}, "spin_in_its_sphere_in_HSE06": {"s": 0.002}, "isotropic_a_MHz": {"r²SCAN": 11.2}, "core's_part_of_a_in_HSE06_MHz": 0.35, "axial_b_MHz": {"HSE06": 0.02, "DD-PBE0": 0.02, "r²SCAN": 0.02, "PBEsol": 0.02}}, {"nucleus": "¹³C", "count": 12, "place_Å": "2.20 2.20 0.01", "from_the_nearest_atom_with_the_most_spin_Å": 1.82, "neighbours": "4 Si at 1.82 to 1.92 Å", "spin_on_each_atom": {"HSE06": 0.003, "DD-PBE0": 0.003, "r²SCAN": 0.003, "PBEsol": 0.004}, "spin_in_its_sphere_in_HSE06": {"p": -0.003}, "isotropic_a_MHz": {"r²SCAN": 3.23}, "core's_part_of_a_in_HSE06_MHz": 0.78, "axial_b_MHz": {"HSE06": -0.26, "DD-PBE0": -0.23, "r²SCAN": -0.27, "PBEsol": -0.12}, "principal_values_in_HSE06_MHz": [3.82, 3.67, 2.97], "axis_of_b_in_HSE06": "0.03 0.03 1.00"}, {"nucleus": "¹³C", "count": 12, "place_Å": "2.18 4.36 -2.18", "from_the_nearest_atom_with_the_most_spin_Å": 3.27, "neighbours": "4 Si at 1.88 to 1.89 Å", "spin_on_each_atom": {"HSE06": 0.003, "DD-PBE0": 0.003, "r²SCAN": 0.003, "PBEsol": 0.003}, "spin_in_its_sphere_in_HSE06": {"p": -0.001}, "isotropic_a_MHz": {"DD-PBE0": 2.84, "r²SCAN": 2.86}, "core's_part_of_a_in_HSE06_MHz": 0.3, "axial_b_MHz": {"HSE06": -0.02, "DD-PBE0": -0.02, "r²SCAN": -0.03, "PBEsol": -0.03}, "principal_values_in_HSE06_MHz": [2.84, 2.81, 2.75]}, {"nucleus": "²⁹Si", "count": 12, "place_Å": "1.09 3.30 1.09", "from_the_nearest_atom_with_the_most_spin_Å": 3.13, "neighbours": "4 C at 1.87 to 1.90 Å", "spin_on_each_atom": {"HSE06": 0.011, "DD-PBE0": 0.01, "r²SCAN": 0.01, "PBEsol": 0.01}, "spin_in_its_sphere_in_HSE06": {"p": 0.002, "d": 0.001}, "isotropic_a_MHz": {"DD-PBE0": -1.09, "r²SCAN": -2.46}, "axial_b_MHz": {"HSE06": -0.73, "DD-PBE0": -0.73, "r²SCAN": -0.78, "PBEsol": -0.67}, "principal_values_in_HSE06_MHz": [-2.67, -0.52, -0.4], "axis_of_b_in_HSE06": "-0.48 0.74 -0.48"}], "agreement_between_methods": {"about": "Each is against HSE06. The overlap is 1 − Σ|s − s′|/Σ(|s| + |s′|) over all atoms, and is 1 where their spins are the same. The counts and the mean are over the shells above that have a principal value of 5 MHz or more in HSE06, and the mean is of the changes' sizes, in the principal value whose axis lies nearest to that of HSE06's largest.", "DD-PBE0": {"overlap_of_the_atoms'_spins": 0.99, "shells_with_the_same_sign_of_a": "5 of 5", "same_strongest_shell": true, "mean_change_in_the_largest_principal_value_percent": 1}, "r²SCAN": {"overlap_of_the_atoms'_spins": 0.98, "shells_with_the_same_sign_of_a": "5 of 5", "same_strongest_shell": true, "mean_change_in_the_largest_principal_value_percent": 8}, "PBEsol": {"overlap_of_the_atoms'_spins": 0.95, "shells_with_the_same_sign_of_a": "5 of 5", "same_strongest_shell": true, "mean_change_in_the_largest_principal_value_percent": 7}}, "host_crystal": {"space_group": "F-43m", "primitive_cell_Å": ["2.1783 -2.1783 0.0000", "-2.1783 0.0000 -2.1783", "2.1783 2.1783 0.0000"], "supercell_matrix": [[-3, 0, 3], [-3, 0, -3], [-3, -6, -3]], "nearest_image_Å": 13.1}, "run_times": ["a rough start in PBEsol or PBEsol+U, an HSE06 relaxation, and the couplings in HSE06 and then in the three other methods, in VASP (216 atoms): 7,149 s on 16 vCPUs (AMD EPYC)."]}